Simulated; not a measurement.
{"formula": "TiNbCAs", "space_group": "P6_3mc", "property": "plasma frequency and Fermi velocity", "method": {"name": "r²SCAN", "program": "The DFT code and BoltzTraP2 26.3.1", "known_error": "In our tests on 28 metals, its plasma frequencies missed the measured ones by 13% in the median and were mostly too high, most of all in the magnets Fe and FeSn, at 1.7 and 2.6 times the measured."}, "notes": ["BoltzTraP2 interpolated the bands from 176 irreducible k-points. The sums over the Fermi surface are at 300 K, without spin–orbit coupling. The plasma frequency is Drude's, unscreened. All electrons are taken to have one mean free path λ, which isn't calculated. Correlations that make electrons heavier are left out."], "values": {"plasma_frequency_eV": 2.55, "rms_fermi_velocity_1e5_m_per_s": 4.12, "resistivity_times_mean_free_path_1e-16_ohm_m2": 35.6, "lowest_plasma_frequency_eV": 2.46, "highest_plasma_frequency_eV": 2.72, "resistivity_times_mean_free_path_along_best_axis_1e-16_ohm_m2": 35.5, "resistivity_times_mean_free_path_along_worst_axis_1e-16_ohm_m2": 35.7}, "structure": {"cell": {"a": 3.276, "c": 11.858}, "sites": [["Ti", "2b", "1/3", "2/3", 0], ["Nb", "2b", "1/3", "2/3", 0.3081], ["C", "2a", 0, 0, 0.4086], ["As", "2b", "1/3", "2/3", 0.6525]], "relaxed_in": "r²SCAN", "starting_structure": "a calculated one from the Open Quantum Materials Database"}, "ground_state": {"method": "r²SCAN", "program": "dft", "energy_above_hull_meV_per_atom": 0, "magnetic_order": "none"}, "notes_on_the_results": {"notes": ["The plasma frequency is 2.46 eV in the ab plane and 2.72 along c, with a root mean square of 2.55. On their own k-mesh, these sums have 0.20 states per eV and atom at the Fermi level.", "The resistivity times λ is 35.5 × 10⁻¹⁶ Ω m² in the ab plane and 35.7 along c, with a harmonic mean of 35.6."]}, "run_times": {"this_property": ["r²SCAN single point with band energies, 2 runs (8 atoms, 576 k-points): 23 s (bands at 72 k-points) and 33 s (bands at 176 k-points) on 4 vCPUs (AMD EPYC).", "r²SCAN single point with band energies (8 atoms, 576 k-points, bands at 320 k-points): 12 s on 16 vCPUs (AMD EPYC).", "BoltzTraP2, band interpolation and Boltzmann transport, 2 runs (8 atoms): 5 s (8 bands, 72 irreducible k-points) and 5 s (9 bands, 176 irreducible k-points) on 4 vCPUs (Intel Xeon).", "Together these used 7.6 vCPU-minutes."]}}